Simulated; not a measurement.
{"subject": "Diffusion of F along the coincidence interface of Cu(111) with C-terminated 3C-SiC(-1-1-1)", "series": ["Solutes and the host's own atoms diffusing along the coincidence interface of Cu(111) with C-terminated 3C-SiC(-1-1-1), in which the moving element changes", "Diffusion of F along interfaces of Cu (fcc), in which the liner or cap changes"], "method": "Plane-wave PAW r²SCAN, at a cutoff of 570 eV, with no spin–orbit coupling, zero-point energy, tunnelling or entropy. The periodic cell has 163 sites and one defect, 9.1 Å from its images. Its size is fixed, as are the atoms at its second interface, 14.4 Å away through the Cu and 10.3 Å on the other side. The perfect crystal's cell has 108 sites, and meshes that are about as dense. A learned potential proposed the defect's forms and the hops between them, some of several atoms at once, from 4.5 Å into the Cu, where heights are negative, to 1.0 Å beyond the interface. The guest wasn't tried on the sites of the SiC or inside that, where it may lie lower. An optimiser of ours then relaxed on r²SCAN's forces the forms that might be lowest, and the forms and saddles of the lowest routes, aiming at 0.03 eV/Å, on 6 k-points and with a Gaussian smearing of 0.25 eV. Those runs had no spin. It passed by those of the host's hops that the potential, corrected by the case's DFT results, put about 0.3 eV or more under their route's top. For some lesser hop it found only a path that stays under the route's top, and no saddle. Hops in which atoms pass from site to site in a ring round the cell were left out. Each relaxed hop was traced from end to end, in steps that move no atom by more than about 1 Å, so a short one may have no points but its ends and its top. No frequencies were calculated. Each energy is a single point on 34 k-points, with a search for lower electronic states, extrapolated from a smearing of 0.15 eV. There the program solves a few k-points and interpolates to the rest, and the search's trials take a coarser mesh. The other methods are such single points on r²SCAN's deciding structures, on 34 k-points, scaled to their own volume of Cu: PBEsol (510 eV, lengths × 0.9964) and RPBE (510 eV, lengths × 1.0269). Lengths, charges and moments are r²SCAN's. A route is a chain of hops that carries F on without end, at least partly along the named direction, and its migration barrier is its highest point over that defect's lowest form. A guest and its vacancy or extra atom travel together, within about half the cell's width, so routes on which they part are left out. Each activation energy counts from the lowest state in its own cell, so where the interface binds the mover it can have a higher one than the crystal and still carry more. An activation energy adds the cost of forming that defect from the lowest state of F in the same cell, with the host's atoms taken from or given to the perfect crystal.", "known_errors": "In random cases without a gap, a second search, twice as hard and on another potential, changed the easiest direction's value by 0.03 eV on average (2% of the mean value), and by over 0.1 eV in 4 of 32, and the other direction's by 0.02 eV on average (1% of the mean value), and by over 0.1 eV in 3 of 32. In tests, mostly of metals' grain boundaries, a new search in a cell of about twice the area changed the easiest direction's value by 0.15 eV on average (8% of the mean value), and by over 0.1 eV in 7 of 12, and the other direction's by 0.13 eV on average (6% of the mean value), and by over 0.1 eV in 3 of 11. One ordered boundary or interface at 0 K isn't a real one, which is more disordered and has many routes.", "lab_check": "This sort missed its lab check, of activation energies along wires' interfaces. Differences between liners or caps were off by 0.39 eV, or 128% of their measured size. Real liners and caps are often amorphous, and ours are crystals.", "clean_interface": {"method": "r²SCAN", "surface_cells_of_wire_and_partner": [13, 9], "angle_between_their_shortest_lattice_vectors_deg": 13.9, "wire_strain_percent": 0, "partner_principal_strains_percent": [-1.4, -1.4], "wire_thickness_A": 14.4, "partner_thickness_A": 10.3, "wire_atoms_in_a_full_layer": 13, "wire_atoms_added_at_the_interface": 0, "wires_outer_layers": [{"atoms": 13, "spacing_from_the_partners_first_layer_A": 1.86}], "pairs_across_the_interface": {"Cu-C": {"shortest_A": 1.98, "within_2.5_A": {"pairs_per_nm2": 26.4, "mean_A": 2.25}}, "Cu-Si": {"shortest_A": 2.51, "within_2.92_A": {"pairs_per_nm2": 16.7, "mean_A": 2.69}}}, "work_of_separation_J_m2": 3.07, "work_of_parting_one_layer_within_the_wire_J_m2": 3.39, "found_by": "learned potentials' searches over translations and the number of the wire's atoms, with the lowest forms relaxed in r²SCAN. The orientation and termination were chosen, and the interface was kept sharp."}, "in_the_perfect_crystal": [{"defect": "F on a site", "searched": {"PET-MAD": {"starts": 5, "forms": 1}, "r²SCAN": {"forms": 1}}, "forms": [{"form": "A", "F": {"neighbours_A": {"Cu": [2.23, 2.36, 2.4, 2.41, 2.45, 2.55, 2.61, 2.7, 2.73, 2.75, 2.78, 2.89]}, "next_atom_beyond_those_A": 3.32, "Voronoi_volume_A3": 11.7, "from_the_nearest_Cu_site_A": 0.36, "Bader_charge_e": -0.75}, "over_the_lowest_form_eV": {"r²SCAN": 0.0}}], "lowest_form_over_the_lowest_state_of_F_here_eV": {"r²SCAN": 0.0, "PBEsol": 0.0, "RPBE": 0.0}}, {"defect": "F in place of Cu, with one Cu vacancy", "searched": {"PET-MAD": {"starts": 20, "forms": 7, "paths": 67}, "r²SCAN": {"forms": 2, "paths": 1, "further_tops_looked_at": 2}}, "forms": [{"form": "A", "F": {"neighbours_A": {"Cu": [2.17, 2.17, 2.18, 2.18]}, "next_atom_beyond_those_A": 2.86, "Voronoi_volume_A3": 13.8, "from_the_nearest_Cu_site_A": 1.26, "Bader_charge_e": -0.76}, "emptiest_Cu_site_before_it_was_emptied": {"neighbours_A": {"Cu": [2.53, 2.53, 2.53, 2.53, 2.53, 2.53, 2.53, 2.53, 2.53, 2.53, 2.53, 2.53]}, "next_atom_beyond_those_A": 3.58, "Voronoi_volume_A3": 11.4}, "nearest_atom_to_that_site_now_A": 1.27, "F_to_that_A": 1.27, "over_the_lowest_form_eV": {"r²SCAN": 0.0}}, {"form": "B", "F": {"neighbours_A": {"Cu": [2.22, 2.24, 2.35, 2.46, 2.48, 2.57, 2.65, 2.69, 2.7]}, "next_atom_beyond_those_A": 2.8, "Voronoi_volume_A3": 11.7, "from_the_nearest_Cu_site_A": 0.42, "Bader_charge_e": -0.76}, "emptiest_Cu_site_before_it_was_emptied": {"neighbours_A": {"Cu": [2.53, 2.53, 2.53, 2.53, 2.53, 2.53, 2.53, 2.53, 2.53, 2.53, 2.53, 2.53]}, "next_atom_beyond_those_A": 3.58, "Voronoi_volume_A3": 11.4}, "nearest_atom_to_that_site_now_A": 2.46, "F_to_that_A": 4.62, "over_the_lowest_form_eV": {"r²SCAN": 0.69}}], "lowest_form_over_the_lowest_state_of_F_here_eV": {"r²SCAN": 0.45, "PBEsol": 0.59, "RPBE": 0.4}, "main_hops": [{"hop": 1, "between_forms": ["A", "B"], "atoms_that_move_A": [["Cu", 2.44], ["F", 1.36]], "F_at_the_top": {"neighbours_A": {"Cu": [2.08, 2.16, 2.25, 2.45, 2.47, 2.63]}, "next_atom_beyond_those_A": 2.83, "Voronoi_volume_A3": 12.4, "Bader_charge_e": -0.76}, "top_over_its_two_ends_eV": {"r²SCAN": [1.04, 0.35]}, "top_over_the_lowest_form_eV": {"r²SCAN": 1.04}}], "lowest_route_in_any_direction": {"hops_in_a_repeat": 6, "repeat_A": 2.53, "highest_hop": 1, "migration_barrier_eV": {"r²SCAN": 1.04, "PBEsol": 1.06, "RPBE": 0.91}}}, {"defect": "F as an interstitial", "searched": {"PET-MAD": {"starts": 23, "forms": 2, "paths": 8}, "r²SCAN": {"forms": 2, "paths": 1}}, "forms": [{"form": "A", "F": {"neighbours_A": {"Cu": [2.05, 2.06, 2.06, 2.06, 2.06, 2.06]}, "next_atom_beyond_those_A": 3.12, "Voronoi_volume_A3": 8.6, "Bader_charge_e": -0.8}, "over_the_lowest_form_eV": {"r²SCAN": 0.0}}, {"form": "B", "F": {"neighbours_A": {"Cu": [1.92, 1.92, 1.93, 1.93]}, "next_atom_beyond_those_A": 2.99, "Voronoi_volume_A3": 9.8, "Bader_charge_e": -0.76}, "over_the_lowest_form_eV": {"r²SCAN": 0.01}}], "lowest_form_over_the_lowest_state_of_F_here_eV": {"r²SCAN": 0.9, "PBEsol": 1.0, "RPBE": 0.87}, "main_hops": [{"hop": 1, "between_forms": ["B", "A"], "atoms_that_move_A": [["F", 1.56]], "F_at_the_top": {"neighbours_A": {"Cu": [1.91, 1.92, 1.92]}, "next_atom_beyond_those_A": 2.33, "Voronoi_volume_A3": 9.3, "Bader_charge_e": -0.78}, "top_over_its_two_ends_eV": {"r²SCAN": [0.2, 0.21]}, "top_over_the_lowest_form_eV": {"r²SCAN": 0.21}}], "lowest_route_in_any_direction": {"hops_in_a_repeat": 2, "repeat_A": 2.53, "highest_hop": 1, "migration_barrier_eV": {"r²SCAN": 0.21, "PBEsol": 0.21, "RPBE": 0.16}}}], "at_the_interface": [{"defect": "F on a site", "searched": {"PET-MAD": {"starts": 26, "forms": 10}, "r²SCAN": {"forms": 4}}, "forms": [{"form": "A", "F": {"height_A": -1.57, "neighbours_A": {"Cu": [2.09, 2.1, 2.16]}, "next_atom_beyond_those_A": 2.49, "Voronoi_volume_A3": 11.6, "from_the_nearest_Cu_site_A": 0.76, "Bader_charge_e": -0.75}, "over_the_lowest_form_eV": {"r²SCAN": 0.0}}, {"form": "B", "F": {"height_A": -0.39, "neighbours_A": {"C": [1.5]}, "next_atom_beyond_those_A": 2.63, "Voronoi_volume_A3": 12.0, "from_the_nearest_Cu_site_A": 0.6, "Bader_charge_e": -0.68}, "over_the_lowest_form_eV": {"r²SCAN": 0.08}}], "lowest_form_over_the_lowest_state_of_F_here_eV": {"r²SCAN": 0.0, "PBEsol": 0.0, "RPBE": 0.05}}, {"defect": "F in place of Cu, with one Cu vacancy", "searched": {"PET-MAD": {"starts": 240, "forms": 182, "paths": 315}, "r²SCAN": {"forms": 12, "paths": 8, "further_tops_looked_at": 20}}, "forms": [{"form": "A", "F": {"height_A": -0.45, "neighbours_A": {"C": [1.51]}, "next_atom_beyond_those_A": 2.37, "Voronoi_volume_A3": 14.1, "from_the_nearest_Cu_site_A": 0.93, "Bader_charge_e": -0.67}, "emptiest_Cu_site_before_it_was_emptied": {"height_A": -0.91, "neighbours_A": {"C": [2.29, 2.49, 2.94], "Cu": [2.43, 2.47, 2.47, 2.52, 2.55, 2.56, 2.57, 2.57, 2.61], "Si": [2.51]}, "next_atom_beyond_those_A": 3.51, "Voronoi_volume_A3": 11.3}, "nearest_atom_to_that_site_now_A": 1.72, "F_to_that_A": 1.72, "over_the_lowest_form_eV": {"r²SCAN": 0.0}}, {"form": "B", "F": {"height_A": -0.44, "neighbours_A": {"C": [1.5]}, "next_atom_beyond_those_A": 2.31, "Voronoi_volume_A3": 14.2, "from_the_nearest_Cu_site_A": 0.95, "Bader_charge_e": -0.67}, "emptiest_Cu_site_before_it_was_emptied": {"height_A": -0.87, "neighbours_A": {"C": [2.27, 2.46, 2.89], "Cu": [2.42, 2.49, 2.49, 2.54, 2.56, 2.57, 2.58, 2.6, 2.61], "Si": [2.71]}, "next_atom_beyond_those_A": 3.08, "Voronoi_volume_A3": 11.4}, "nearest_atom_to_that_site_now_A": 1.69, "F_to_that_A": 1.69, "over_the_lowest_form_eV": {"r²SCAN": 0.01}}, {"form": "C", "F": {"height_A": -1.43, "neighbours_A": {"Cu": [1.99, 2.11, 2.22, 2.25]}, "next_atom_beyond_those_A": 2.66, "Voronoi_volume_A3": 13.0, "from_the_nearest_Cu_site_A": 1.26, "Bader_charge_e": -0.74}, "emptiest_Cu_site_before_it_was_emptied": {"height_A": -0.91, "neighbours_A": {"C": [2.29, 2.49, 2.94], "Cu": [2.43, 2.47, 2.47, 2.52, 2.55, 2.56, 2.57, 2.57, 2.61], "Si": [2.51]}, "next_atom_beyond_those_A": 3.51, "Voronoi_volume_A3": 11.3}, "nearest_atom_to_that_site_now_A": 1.49, "F_to_that_A": 1.49, "over_the_lowest_form_eV": {"r²SCAN": 0.53}}, {"form": "D", "F": {"height_A": -1.55, "neighbours_A": {"Cu": [2.04, 2.11, 2.24, 2.26, 2.41]}, "next_atom_beyond_those_A": 2.86, "Voronoi_volume_A3": 12.4, "from_the_nearest_Cu_site_A": 0.71, "Bader_charge_e": -0.75}, "emptiest_Cu_site_before_it_was_emptied": {"height_A": -0.96, "neighbours_A": {"C": [2.04], "Cu": [2.43, 2.46, 2.53, 2.54, 2.54, 2.54, 2.55, 2.55, 2.6]}, "next_atom_beyond_those_A": 2.83, "Voronoi_volume_A3": 11.3}, "nearest_atom_to_that_site_now_A": 1.89, "F_to_that_A": 2.7, "over_the_lowest_form_eV": {"r²SCAN": 0.54}}, {"form": "E", "F": {"height_A": -1.45, "neighbours_A": {"Cu": [1.96, 2.24, 2.25, 2.33, 2.54]}, "next_atom_beyond_those_A": 2.72, "Voronoi_volume_A3": 12.9, "from_the_nearest_Cu_site_A": 0.84, "Bader_charge_e": -0.74}, "emptiest_Cu_site_before_it_was_emptied": {"height_A": -0.87, "neighbours_A": {"C": [2.27, 2.46, 2.89], "Cu": [2.42, 2.49, 2.49, 2.54, 2.56, 2.57, 2.58, 2.6, 2.61], "Si": [2.71]}, "next_atom_beyond_those_A": 3.08, "Voronoi_volume_A3": 11.4}, "nearest_atom_to_that_site_now_A": 2.05, "F_to_that_A": 2.05, "over_the_lowest_form_eV": {"r²SCAN": 0.62}}, {"form": "F", "F": {"height_A": -1.46, "neighbours_A": {"Cu": [1.97, 2.18, 2.2, 2.21]}, "next_atom_beyond_those_A": 2.72, "Voronoi_volume_A3": 12.5, "from_the_nearest_Cu_site_A": 1.1, "Bader_charge_e": -0.75}, "emptiest_Cu_site_before_it_was_emptied": {"height_A": -0.96, "neighbours_A": {"C": [2.04], "Cu": [2.42, 2.47, 2.5, 2.54, 2.55, 2.56, 2.56, 2.56, 2.57], "Si": [2.71]}, "next_atom_beyond_those_A": 3.01, "Voronoi_volume_A3": 11.3}, "nearest_atom_to_that_site_now_A": 1.72, "F_to_that_A": 1.72, "over_the_lowest_form_eV": {"r²SCAN": 0.72}}], "lowest_form_over_the_lowest_state_of_F_here_eV": {"r²SCAN": 0.13, "PBEsol": 0.14, "RPBE": 0.0}, "main_hops": [{"hop": 1, "between_forms": ["F", "C"], "atoms_that_move_A": [["Cu", 2.37], ["F", 1.23]], "F_at_the_top": {"height_A": -1.53, "neighbours_A": {"Cu": [2.03, 2.1, 2.18, 2.27, 2.34, 2.55]}, "next_atom_beyond_those_A": 2.61, "Voronoi_volume_A3": 10.6, "Bader_charge_e": -0.77}, "top_over_its_two_ends_eV": {"r²SCAN": [0.26, 0.45]}, "top_over_the_lowest_form_eV": {"r²SCAN": 0.98}}, {"hop": 2, "between_forms": ["one that isn't listed", "C"], "atoms_that_move_A": [["Cu", 2.82]], "Cu_at_the_top": {"height_A": -0.71, "neighbours_A": {"F": [2.03], "C": [2.07]}, "next_atom_beyond_those_A": 2.39, "Voronoi_volume_A3": 13.2, "Bader_charge_e": 0.53}, "top_over_the_lowest_form_eV": {"r²SCAN": 1.01}}, {"hop": 3, "between_forms": ["D", "E"], "atoms_that_move_A": [["Cu", 2.75]], "Cu_at_the_top": {"height_A": -0.92, "neighbours_A": {"C": [2.03], "F": [2.08]}, "next_atom_beyond_those_A": 2.31, "Voronoi_volume_A3": 13.3, "Bader_charge_e": 0.44}, "top_over_its_two_ends_eV": {"r²SCAN": [0.51, 0.43]}, "top_over_the_lowest_form_eV": {"r²SCAN": 1.05}}], "lowest_route_along_[-101]": {"hops_in_a_repeat": 15, "repeat_A": {"[-101]": 2.53, "[1-21]": 8.76}, "highest_hop": 3, "migration_barrier_eV": {"r²SCAN": 1.05, "PBEsol": 1.21, "RPBE": 1.02}}, "lowest_route_along_[1-21]": {"hops_in_a_repeat": 15, "repeat_A": {"[-101]": 2.53, "[1-21]": 8.76}, "highest_hop": 3, "migration_barrier_eV": {"r²SCAN": 1.05, "PBEsol": 1.21, "RPBE": 1.02}}}, {"defect": "F as an interstitial", "searched": {"PET-MAD": {"starts": 136, "forms": 46, "paths": 511}, "r²SCAN": {"forms": 5, "paths": 3, "further_tops_looked_at": 31}}, "forms": [{"form": "A", "F": {"height_A": -1.45, "neighbours_A": {"Cu": [1.93, 1.98, 2.0, 2.04]}, "next_atom_beyond_those_A": 2.71, "Voronoi_volume_A3": 10.0, "Bader_charge_e": -0.77}, "atoms_between_sites": ["Cu", "F"], "over_the_lowest_form_eV": {"r²SCAN": 0.0}}, {"form": "B", "F": {"height_A": -2.18, "neighbours_A": {"Cu": [1.93, 1.96, 1.97, 1.99]}, "next_atom_beyond_those_A": 2.69, "Voronoi_volume_A3": 9.8, "Bader_charge_e": -0.77}, "atoms_between_sites": ["Cu", "F"], "host_atoms_well_off_their_sites": 1, "over_the_lowest_form_eV": {"r²SCAN": 0.05}}, {"form": "C", "F": {"height_A": -1.31, "neighbours_A": {"Cu": [1.9, 1.92, 1.92, 1.98]}, "next_atom_beyond_those_A": 2.81, "Voronoi_volume_A3": 10.1, "Bader_charge_e": -0.76}, "over_the_lowest_form_eV": {"r²SCAN": 0.23}}, {"form": "D", "F": {"height_A": -1.75, "neighbours_A": {"Cu": [1.93, 1.99, 2.02, 2.08, 2.13, 2.24]}, "next_atom_beyond_those_A": 2.89, "Voronoi_volume_A3": 8.8, "Bader_charge_e": -0.8}, "over_the_lowest_form_eV": {"r²SCAN": 0.32}}], "lowest_form_over_the_lowest_state_of_F_here_eV": {"r²SCAN": 1.03, "PBEsol": 1.05, "RPBE": 0.99}, "main_hops": [{"hop": 1, "between_forms": ["A", "A"], "atoms_that_move_A": [["F", 2.54], ["Cu", 0.82]], "F_at_the_top": {"height_A": -1.91, "neighbours_A": {"Cu": [1.93, 1.94, 2.04]}, "next_atom_beyond_those_A": 2.28, "Voronoi_volume_A3": 9.4, "Bader_charge_e": -0.78}, "top_over_its_two_ends_eV": {"r²SCAN": [0.19, 0.19]}, "top_over_the_lowest_form_eV": {"r²SCAN": 0.19}}, {"hop": 2, "between_forms": ["C", "D"], "atoms_that_move_A": [["F", 1.61]], "F_at_the_top": {"height_A": -1.51, "neighbours_A": {"Cu": [1.91, 1.92, 1.99]}, "next_atom_beyond_those_A": 2.29, "Voronoi_volume_A3": 9.4, "Bader_charge_e": -0.78}, "top_over_its_two_ends_eV": {"r²SCAN": [0.28, 0.19]}, "top_over_the_lowest_form_eV": {"r²SCAN": 0.51}}, {"hop": 3, "between_forms": ["C", "D"], "atoms_that_move_A": [["F", 1.62]], "F_at_the_top": {"height_A": -1.55, "neighbours_A": {"Cu": [1.9, 1.92, 2.01, 2.26, 2.39, 2.41, 2.47]}, "next_atom_beyond_those_A": 2.93, "Voronoi_volume_A3": 9.4, "Bader_charge_e": -0.78}, "top_over_its_two_ends_eV": {"r²SCAN": [0.32, 0.23]}, "top_over_the_lowest_form_eV": {"r²SCAN": 0.55}}], "lowest_route_along_[-101]": {"hops_in_a_repeat": 5, "repeat_A": {"[-101]": 2.53, "[1-21]": 8.76}, "highest_hop": 3, "migration_barrier_eV": {"r²SCAN": 0.55, "PBEsol": 0.61, "RPBE": 0.42}}, "lowest_route_along_[1-21]": {"hops_in_a_repeat": 5, "repeat_A": {"[-101]": 2.53, "[1-21]": 8.76}, "highest_hop": 3, "migration_barrier_eV": {"r²SCAN": 0.55, "PBEsol": 0.61, "RPBE": 0.42}}}], "result": {"in the perfect crystal": {"carried_in_r²SCAN_by": "F as an interstitial", "activation_energy_eV": {"r²SCAN": 1.11, "PBEsol": 1.21, "RPBE": 1.04}}, "along [-101]": {"carried_in_r²SCAN_by": "F in place of Cu, with one Cu vacancy", "activation_energy_eV": {"r²SCAN": 1.18, "PBEsol": 1.34, "RPBE": 1.02}}, "along [1-21]": {"carried_in_r²SCAN_by": "F in place of Cu, with one Cu vacancy", "activation_energy_eV": {"r²SCAN": 1.18, "PBEsol": 1.34, "RPBE": 1.02}}, "segregation_energy_eV_negative_if_bound": {"r²SCAN": -0.59, "PBEsol": -0.52, "RPBE": -0.59}, "easiest_top_over_the_lowest_state_in_the_perfect_crystal_eV": {"r²SCAN": 0.59, "PBEsol": 0.83, "RPBE": 0.43}, "easiest_direction_less_the_perfect_crystal_eV": {"r²SCAN": 0.07, "PBEsol": 0.13, "RPBE": -0.02}, "agreement": "In r²SCAN and PBEsol the activation energy is higher along the interface. In RPBE the difference is within 0.05 eV of zero. They span 0.15 eV, or 115% of the largest.", "with_the_segregation_energy_counted": {"about": "That difference plus the segregation energy is the change in the activation energy of the flux of F, while it's dilute and in equilibrium with the perfect crystal. A strongly bound one soon fills its sites, and then gains less.", "easiest_direction_less_the_perfect_crystal_eV": {"r²SCAN": -0.52, "PBEsol": -0.38, "RPBE": -0.61}, "agreement": "The methods agree on the sign. In r²SCAN, PBEsol and RPBE that flux has a lower activation energy along the interface. They span 0.23 eV, or 38% of the largest."}, "log10_rates": {"about": "The common logarithm of (kT/h) exp(−E/kT), per second, with that activation energy as E. The prefactor is assumed, and entropies and correlation are left out, so it may be off by a few powers of ten.", "at_100_C": {"easiest direction": {"r²SCAN": -3.0, "PBEsol": -5.2, "RPBE": -0.9, "spread": 4.3}, "perfect crystal": {"r²SCAN": -2.1, "PBEsol": -3.5, "RPBE": -1.2, "spread": 2.3}}, "at_400_C": {"easiest direction": {"r²SCAN": 4.3, "PBEsol": 3.1, "RPBE": 5.5, "spread": 2.4}, "perfect crystal": {"r²SCAN": 4.8, "PBEsol": 4.1, "RPBE": 5.4, "spread": 1.3}}}}, "structures": {"of": "F in place of Cu, with one Cu vacancy, at the interface, relaxed in r²SCAN", "cell_A": [[8.8487, 2.1895, 0.0], [-6.3205, 6.5684, 0.0], [0.0, 0.0, 24.6943]], "interface_at_z_A": 12.35, "symbols": "C C C C C C C C C Si Si Si Si Si Si Si Si Si Cu Cu Cu Cu Cu Cu Cu Cu Cu Cu Cu Cu Cu C C C C C C C C C Si Si Si Si Si Si Si Si Si C C C C C C C C C Si Si Si Si Si Si Si Si Si C C C C C C C C C Si Si Si Si Si Si Si Si Si Cu Cu Cu Cu Cu Cu Cu Cu Cu Cu Cu Cu Cu Cu Cu Cu Cu Cu Cu Cu Cu Cu Cu Cu Cu Cu Cu Cu Cu Cu Cu Cu Cu Cu Cu Cu Cu Cu Cu Cu Cu Cu Cu Cu Cu Cu Cu Cu Cu Cu Cu Cu Cu Cu Cu Cu Cu Cu Cu Cu Cu Cu Cu Cu Cu Cu Cu Cu Cu Cu Cu Cu Cu Cu Cu Cu F", "lowest_form_A": [[4.63, 6.55, 20.83], [0.0, 0.0, 20.83], [1.68, 5.85, 20.83], [-2.1, 2.19, 20.83], [5.89, 1.47, 20.83], [-1.26, 5.11, 20.84], [3.79, 3.65, 20.83], [-3.38, 7.29, 20.83], [0.86, 2.93, 20.83], [-2.52, 3.89, 21.5], [-4.64, 6.06, 21.48], [3.36, 5.35, 21.5], [-0.4, 1.71, 21.48], [1.25, 7.56, 21.48], [0.43, 4.63, 21.5], [5.48, 3.18, 21.5], [-1.69, 6.81, 21.5], [2.54, 2.43, 21.5], [5.08, 4.35, 23.7], [3.79, 6.54, 23.66], [0.0, 0.0, 23.53], [-1.2, 2.2, 23.7], [-2.51, 4.33, 23.79], [-3.81, 6.51, 23.7], [1.3, 2.2, 23.66], [0.04, 4.42, 23.79], [-1.32, 6.58, 23.79], [3.76, 2.18, 23.7], [2.54, 4.41, 23.7], [1.23, 6.62, 23.7], [6.3, 2.21, 23.66], [-0.44, 8.02, 13.28], [3.77, 3.66, 13.23], [2.94, 0.76, 13.26], [1.68, 5.83, 13.26], [0.82, 2.94, 13.41], [-0.02, 0.02, 13.31], [-1.3, 5.14, 13.22], [6.72, 4.4, 13.26], [-4.23, 4.4, 13.3], [1.26, 7.54, 13.86], [5.46, 3.16, 13.86], [-1.71, 6.82, 13.89], [3.36, 5.37, 13.87], [2.54, 2.43, 13.91], [-4.65, 6.11, 13.87], [0.37, 4.69, 13.87], [-0.48, 1.68, 13.92], [-2.55, 3.92, 13.88], [5.46, 3.18, 15.77], [3.36, 5.36, 15.78], [2.52, 2.45, 15.8], [1.25, 7.55, 15.78], [0.4, 4.64, 15.78], [-0.44, 1.72, 15.8], [-1.7, 6.82, 15.79], [-2.54, 3.91, 15.79], [-4.64, 6.1, 15.78], [7.15, 2.68, 16.41], [5.05, 4.88, 16.41], [4.21, 1.96, 16.41], [2.94, 7.07, 16.4], [2.09, 4.16, 16.41], [1.25, 1.22, 16.42], [-0.01, 6.34, 16.42], [-0.86, 3.42, 16.42], [-2.96, 5.61, 16.42], [5.05, 4.87, 18.31], [2.94, 7.06, 18.3], [2.1, 4.15, 18.31], [7.16, 2.68, 18.31], [-0.01, 6.34, 18.31], [-0.84, 3.42, 18.31], [4.2, 1.95, 18.31], [-2.96, 5.6, 18.31], [1.26, 1.22, 18.31], [-2.11, 2.2, 18.93], [4.63, 6.57, 18.93], [3.79, 3.66, 18.93], [-0.0, 0.0, 18.93], [1.68, 5.85, 18.93], [0.84, 2.93, 18.94], [5.89, 1.47, 18.94], [-1.27, 5.12, 18.94], [-3.38, 7.3, 18.94], [6.35, 3.65, 1.09], [5.06, 5.81, 1.12], [-5.05, 5.81, 1.06], [0.04, 1.44, 1.05], [-1.23, 3.63, 1.12], [-2.51, 5.81, 1.12], [2.56, 1.43, 1.09], [1.3, 3.62, 1.11], [0.02, 5.84, 1.12], [5.08, 1.47, 1.12], [3.82, 3.63, 1.11], [2.54, 5.82, 1.09], [1.29, 8.03, 1.05], [7.64, 2.89, 3.14], [-2.48, 2.89, 3.17], [-3.76, 5.08, 3.16], [1.31, 0.69, 3.14], [0.05, 2.87, 3.16], [-1.22, 5.08, 3.18], [-2.48, 7.27, 3.17], [2.58, 2.88, 3.17], [1.31, 5.07, 3.16], [0.05, 7.28, 3.16], [5.11, 2.9, 3.17], [3.82, 5.07, 3.17], [2.57, 7.27, 3.14], [-2.46, 4.33, 5.23], [-3.72, 6.52, 5.22], [1.34, 2.13, 5.23], [0.07, 4.32, 5.23], [-1.19, 6.52, 5.23], [3.87, 2.14, 5.23], [2.59, 4.32, 5.23], [1.33, 6.52, 5.21], [6.39, 2.15, 5.22], [5.12, 4.34, 5.23], [3.85, 6.52, 5.22], [0.07, -0.05, 5.21], [-1.2, 2.14, 5.23], [-1.18, 3.58, 7.29], [-2.42, 5.78, 7.29], [2.63, 1.39, 7.3], [1.35, 3.57, 7.3], [0.1, 5.76, 7.28], [5.16, 1.4, 7.29], [3.88, 3.59, 7.29], [2.62, 5.77, 7.27], [1.36, 7.96, 7.27], [6.39, 3.59, 7.29], [5.14, 5.78, 7.3], [-4.96, 5.77, 7.27], [0.09, 1.38, 7.28], [0.08, 2.82, 9.34], [-1.12, 5.01, 9.35], [-2.38, 7.24, 9.39], [2.64, 2.83, 9.36], [1.38, 4.99, 9.34], [0.13, 7.18, 9.34], [5.15, 2.84, 9.37], [3.89, 5.04, 9.36], [2.65, 7.22, 9.34], [7.68, 2.83, 9.33], [-2.44, 2.86, 9.36], [-3.66, 5.07, 9.35], [1.37, 0.66, 9.34], [-1.06, 6.37, 11.45], [3.86, 2.1, 11.51], [2.71, 4.3, 11.43], [1.46, 6.37, 11.35], [6.39, 1.96, 11.38], [5.16, 4.29, 11.47], [4.02, 6.55, 11.38], [0.1, -0.06, 11.34], [-1.31, 2.02, 11.38], [-2.31, 4.33, 11.42], [-3.67, 6.59, 11.38], [0.83, 2.95, 11.9]], "top_of_the_easiest_route_A": [[4.63, 6.55, 20.83], [0.0, 0.0, 20.83], [1.68, 5.85, 20.83], [-2.1, 2.19, 20.83], [5.89, 1.47, 20.83], [-1.26, 5.11, 20.84], [3.79, 3.65, 20.83], [-3.38, 7.29, 20.83], [0.86, 2.93, 20.83], [-2.52, 3.89, 21.5], [-4.64, 6.06, 21.48], [3.36, 5.35, 21.5], [-0.4, 1.71, 21.48], [1.25, 7.56, 21.48], [0.43, 4.63, 21.5], [5.48, 3.18, 21.5], [-1.69, 6.81, 21.5], [2.54, 2.43, 21.5], [5.08, 4.35, 23.7], [3.79, 6.54, 23.66], [0.0, 0.0, 23.53], [-1.2, 2.2, 23.7], [-2.51, 4.33, 23.79], [-3.81, 6.51, 23.7], [1.3, 2.2, 23.66], [0.04, 4.42, 23.79], [-1.32, 6.58, 23.79], [3.76, 2.18, 23.7], [2.54, 4.41, 23.7], [1.23, 6.62, 23.7], [6.3, 2.21, 23.66], [-0.4, 8.04, 13.3], [3.84, 3.7, 13.27], [2.97, 0.72, 13.28], [1.74, 5.9, 13.3], [0.88, 3.0, 13.24], [0.04, 0.04, 13.32], [-1.23, 5.13, 13.28], [6.78, 4.41, 13.32], [-4.17, 4.4, 13.28], [1.3, 7.59, 13.89], [5.5, 3.19, 13.87], [-1.67, 6.84, 13.89], [3.41, 5.37, 13.88], [2.58, 2.46, 13.79], [-4.6, 6.11, 13.9], [0.48, 4.68, 13.89], [-0.36, 1.75, 13.84], [-2.49, 3.92, 13.91], [5.5, 3.18, 15.79], [3.4, 5.38, 15.79], [2.56, 2.46, 15.75], [1.29, 7.57, 15.8], [0.45, 4.66, 15.8], [-0.39, 1.74, 15.78], [-1.66, 6.83, 15.8], [-2.5, 3.92, 15.81], [-4.61, 6.1, 15.81], [7.19, 2.71, 16.4], [5.08, 4.88, 16.41], [4.23, 1.97, 16.4], [2.97, 7.08, 16.42], [2.13, 4.15, 16.4], [1.29, 1.24, 16.39], [0.02, 6.35, 16.42], [-0.81, 3.43, 16.41], [-2.93, 5.62, 16.42], [5.07, 4.88, 18.31], [2.96, 7.07, 18.32], [2.12, 4.15, 18.3], [7.18, 2.7, 18.31], [0.01, 6.34, 18.32], [-0.82, 3.42, 18.31], [4.22, 1.96, 18.3], [-2.94, 5.6, 18.32], [1.28, 1.23, 18.3], [-2.09, 2.2, 18.93], [4.64, 6.57, 18.93], [3.8, 3.66, 18.93], [0.01, 0.01, 18.92], [1.7, 5.85, 18.93], [0.86, 2.93, 18.93], [5.91, 1.48, 18.93], [-1.25, 5.12, 18.94], [-3.36, 7.31, 18.93], [6.29, 3.63, 1.09], [5.01, 5.8, 1.11], [-5.11, 5.8, 1.05], [-0.02, 1.42, 1.05], [-1.28, 3.62, 1.12], [-2.57, 5.8, 1.12], [2.5, 1.42, 1.09], [1.25, 3.6, 1.11], [-0.04, 5.82, 1.12], [5.03, 1.45, 1.11], [3.76, 3.62, 1.11], [2.48, 5.8, 1.1], [1.23, 8.01, 1.06], [7.53, 2.86, 3.14], [-2.59, 2.86, 3.17], [-3.87, 5.04, 3.15], [1.2, 0.66, 3.13], [-0.06, 2.85, 3.15], [-1.33, 5.05, 3.18], [-2.59, 7.24, 3.16], [2.47, 2.85, 3.16], [1.2, 5.04, 3.16], [-0.06, 7.25, 3.17], [5.0, 2.87, 3.16], [3.72, 5.04, 3.16], [2.46, 7.24, 3.15], [-2.62, 4.28, 5.23], [-3.88, 6.46, 5.2], [1.18, 2.08, 5.2], [-0.1, 4.28, 5.22], [-1.36, 6.48, 5.23], [3.71, 2.1, 5.21], [2.43, 4.28, 5.22], [1.16, 6.47, 5.23], [6.24, 2.1, 5.22], [4.97, 4.3, 5.22], [3.69, 6.47, 5.22], [-0.09, -0.09, 5.22], [-1.35, 2.1, 5.23], [-1.39, 3.52, 7.32], [-2.65, 5.7, 7.3], [2.43, 1.3, 7.23], [1.12, 3.53, 7.25], [-0.13, 5.71, 7.3], [4.95, 1.34, 7.29], [3.7, 3.55, 7.25], [2.39, 5.71, 7.3], [1.14, 7.91, 7.28], [6.21, 3.54, 7.28], [4.92, 5.73, 7.3], [-5.18, 5.71, 7.28], [-0.11, 1.35, 7.3], [-0.14, 2.74, 9.48], [-1.43, 4.93, 9.4], [-2.64, 7.1, 9.32], [2.36, 2.78, 9.13], [1.1, 4.9, 9.37], [-0.13, 7.1, 9.36], [4.98, 2.8, 9.31], [3.6, 5.0, 9.37], [2.36, 7.16, 9.37], [7.44, 2.78, 9.34], [-2.73, 2.8, 9.37], [-3.98, 5.0, 9.39], [1.12, 0.58, 9.32], [-0.42, 4.14, 11.55], [-1.41, 6.34, 11.46], [1.73, 3.29, 11.42], [1.17, 6.21, 11.4], [6.17, 1.9, 11.38], [4.65, 4.17, 11.46], [3.58, 6.48, 11.48], [-0.12, -0.05, 11.36], [-1.68, 1.99, 11.39], [-2.88, 4.25, 11.47], [-3.91, 6.61, 11.44], [3.4, 2.22, 10.8]]}, "notes_on_the_results": {"doubts": ["For F as an interstitial, at the interface: its lowest form also has Cu of the clean cell over 0.7 Å from any site, as when the guest pushes an atom aside or takes its place, or the other material flexes."]}, "run_times": ["search for forms and paths on the learned potential PET-MAD, 28 runs (107 to 164 atoms): 2 to 558 s each on 8 vCPUs (AMD EPYC, Intel Xeon).", "search for forms and paths on the learned potential PET-MAD, 2 runs (162 to 164 atoms): 2,910 to 3,922 s each on 16 vCPUs (AMD EPYC).", "force constants on the learned potential PET-MAD, from which DFT's optimiser starts, 16 runs (162 to 164 atoms): 42 to 185 s each on 8 vCPUs (AMD EPYC, Intel Xeon).", "r²SCAN relaxations of forms, paths and saddles in the DFT code, 26 runs (162 to 164 atoms): 10 to 157 s each on one H100.", "r²SCAN single point, with a search for lower electronic states, in the DFT code, 26 runs (107 to 164 atoms): 37 to 60 s each on one H100.", "PBEsol stresses of the perfect crystal, for its lattice, in the DFT code (1 atoms): 4 s on 16 vCPUs (AMD EPYC).", "PBEsol single point, with a search for lower electronic states, in the DFT code, 15 runs (107 to 164 atoms): 23 to 63 s each on one H100.", "RPBE stresses of the perfect crystal, for its lattice, in the DFT code (1 atoms): 5 s on 16 vCPUs (AMD EPYC).", "RPBE single point, with a search for lower electronic states, in the DFT code, 15 runs (107 to 164 atoms): 25 to 64 s each on one H100.", "PBEsol single point, with a search for lower electronic states, in the DFT code, 2 runs (108 to 163 atoms): 281 to 791 s each on 16 vCPUs (AMD EPYC, AMD EPYC 9755).", "RPBE single point, with a search for lower electronic states, in the DFT code, 2 runs (108 to 163 atoms): 298 to 791 s each on 16 vCPUs (AMD EPYC, AMD EPYC 9755).", "r²SCAN relaxations of forms, paths and saddles in the DFT code, 7 runs (107 to 109 atoms): 217 to 659 s each on 8 vCPUs (AMD EPYC 9755, Intel Xeon).", "r²SCAN single point, with a search for lower electronic states, in the DFT code (108 atoms): 474 s on 16 vCPUs (AMD EPYC)."]}